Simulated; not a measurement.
{"formula": "RbCu2RhCl8", "space_group": "P-3", "property": "refractive index and optical absorption", "method": {"name": "r²SCAN+rVV10 by independent particles, moved to HSE06's gap, without excitons, local fields, phonons or spin–orbit coupling", "program": "dft", "known_error": "We have no test on magnets, and in our tests on 54 other crystals with direct gaps over 1.2 eV, it missed the refractive index measured below the gap by 3% on average."}, "notes": ["The onsets share the error of HSE06's gap. In our tests on 44 magnetic insulators of 3d metals, HSE06 missed the measured gap, mostly an edge of absorption, by 0.7 eV on average, and was usually too wide.", "Coordinates of k are in the reciprocal axes of the conventional cell.", "The remaining notes are on the crystal's structure and ground state.", "r²SCAN binds monovalent Cu in halides too weakly against divalent Cu and the metal, by 0.3 to 0.5 eV for each Cu atom in our tests against measurement. So it makes the real CuCl, CuBr and CuI unstable, and halides with less Cu too stable.", "Without a U, the gap in r²SCAN+rVV10 of a compound with moments on an open d shell can be several times too narrow.", "r²SCAN+rVV10 can choose the wrong magnetic order, or give one to a crystal that really has none."], "caution": "Some of these results are doubtful; see the notes after them.", "values": {"refractive_index_at_long_wavelengths": 2.3, "electronic_permittivity": 5.31, "refractive_index_at_589_nm": 2.07, "refractive_index_at_589_nm_by_polarisation": {"across c": 2.01, "along c": 2.27}, "birefringence_at_long_wavelengths": 0.093, "birefringence_at_589_nm": 0.26, "abbe_number": null, "onset_of_direct_absorption_at_1_per_μm_eV": 1.86, "onset_above_band_gap_eV": 0.01, "onset_of_direct_absorption_at_10_per_μm_eV": 1.88, "direct_absorption_at_589_nm_per_μm": 38, "efficiency_of_an_ideal_solar_cell_0.5_μm_thick_by_direct_absorption_percent": 25.5}, "structure": {"cell": {"a": 6.12, "c": 8.486}, "sites": [["Rb", "1a", 0, 0, 0], ["Cu", "2d", "1/3", "2/3", 0.2905], ["Rh", "1b", 0, 0, 0.5], ["Cl", "2d", "1/3", "2/3", 0.0343], ["Cl", "6g", 0.0291, 0.3251, 0.6603]], "relaxed_in": "r²SCAN+rVV10", "starting_structure": "a calculated one from the Alexandria database"}, "ground_state": {"method": "r²SCAN+rVV10", "program": "dft", "energy_above_hull_meV_per_atom": 80, "magnetic_order": "ferromagnetic", "kind_of_order_is_decided_in_this_method": false}, "notes_on_the_results": {"notes": ["Every transition is moved up by 1.57 eV, which makes the least direct gap 1.86 eV, as in HSE06. That is also its band gap, to within 0.02 eV.", "The transition across r²SCAN+rVV10's least direct gap, at a point near k = (0.18, −0.16, 0.38), is weak: its Kane energy 2|p|²/m is 0.01 eV, as a mean over polarisations (0.02 across c and 0.00 along c). No transition at that point up to 3.0 eV higher has a mean Kane energy of 1 eV. But absorption is strong just above that gap, so the transition across the least direct gap doesn't describe the edge.", "Up to 9 eV, the mean ε₂, smoothed by 0.1 eV, has 5 peaks, of which the lowest in energy and the most prominent are 8.7 at 2.0 eV, 3.2 at 3.9 eV, 4.1 at 4.9 eV and 2.7 at 8.0 eV.", "Light of 589 nm lies above the direct gap, so the index there is the real part of a complex one, which we haven't tested and which can change fast with the wavelength. The mean index doesn't rise from 656 nm to 486, where it is 4.06 and 1.36, so it has no Abbe number.", "Sunlight (AM1.5G) offers 18.2 mA/cm² above the band gap of 1.85 eV, of which a film 500 nm thick on a mirror, with no reflection at its front, absorbs 17.8. With only the radiative loss of a perfect absorber with that gap, a film's efficiency would be 25.5%. That is as uncertain as the absorption near the edge.", "The shift exceeds the gap that it corrects, so the strength of the absorption near the edge is uncertain. Where that absorption is strong, the index is uncertain too, even at long wavelengths. In a magnet one shift for all transitions is crude, and those within an ion's own shell, which colour many such crystals, are missing.", "The remaining notes are on the crystal's structure and ground state.", "The magnetic order is undecided, since the lowest states are too close to rank with confidence.", "The gap depends on the order: in r²SCAN+rVV10 and on the same k-points, another state, with opposed spins and no net moment, has a gap that is 0.08 eV wider."]}, "run_times": {"this_property": ["HSE06 single point with band energies (12 atoms, 24 k-points, bands at 2 k-points, spin-polarised): 48 s on 16 vCPUs (Intel Xeon).", "r²SCAN+rVV10 single point with independent-particle optics (12 atoms, 144 k-points, 118 bands, k·p interpolation between the k-points, spin-polarised): 19 s on 16 vCPUs (AMD EPYC).", "r²SCAN+rVV10 single point with independent-particle optics (12 atoms, 144 k-points, 1 k-point for the optics, 21 empty bands, spin-polarised): 32 s on 16 vCPUs (Intel Xeon).", "Together these used 26 vCPU-minutes."]}}